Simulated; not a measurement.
{"formula": "C6H24F6N2O2Sn", "space_group": "C2/m", "property": "refractive index and optical absorption", "method": {"name": "r²SCAN+rVV10 by independent particles, moved to HSE06's gap, without excitons, local fields, phonons or spin–orbit coupling", "program": "dft", "known_error": "In our tests on three crystals of molecules or rare-gas atoms the refractive index was 6 to 9% too high, partly because their relaxed cells are denser than the measured ones."}, "notes": ["The onsets rest on HSE06's gap, which is too narrow in such crystals, and leave out excitons, which lower a real edge and so take back much of that error, or reverse it. In our two tests, that gap lay 0.3 and 0.4 eV above the measured edge of absorption.", "The remaining notes are on the crystal's structure and ground state.", "In a crystal of molecules, the gap in r²SCAN+rVV10 was typically 35 to 45% narrower than by G₀W₀ in our tests."], "caution": "Some of these results are doubtful; see the notes after them.", "structure": {"cell": {"a": 14.561, "b": 7.235, "c": 7.757, "beta": 119.1}, "sites": [["N", "4i", 0.2357, 0, 0.7201], ["H", "4i", 0.2094, 0, 0.9643], ["H", "4i", 0.3024, 0, 0.7011], ["H", "8j", 0.0398, 0.3923, 0.2421], ["H", "8j", 0.1072, 0.1751, 0.6526], ["H", "8j", 0.1471, 0.1611, 0.4683], ["H", "8j", 0.1762, 0.377, 0.0013], ["H", "8j", 0.2243, 0.2897, 0.6892], ["Sn", "2a", 0, 0, 0], ["C", "4i", 0.2758, 0, 0.9364], ["C", "8j", 0.1739, 0.1696, 0.6255], ["O", "4i", 0.416, 0, 0.6957], ["F", "4i", 0.1483, 0, 0.2049], ["F", "8j", 0.0309, 0.1929, 0.8543]], "relaxed_in": "r²SCAN+rVV10", "starting_structure": "a calculated one from the Materials Project"}, "values": {"refractive_index_at_long_wavelengths": 1.45, "electronic_permittivity": 2.1, "refractive_index_at_589_nm": 1.46, "refractive_index_at_589_nm_by_polarisation": {"at 3° from c": 1.45, "nearly perpendicular to the bc plane": 1.46, "along b": 1.46}, "birefringence_at_long_wavelengths": 0.012, "birefringence_at_589_nm": 0.012, "abbe_number": 86, "onset_of_direct_absorption_at_1_per_μm_eV": 7.53, "onset_above_band_gap_eV": 0.35, "onset_of_direct_absorption_at_10_per_μm_eV": 8.58, "direct_absorption_at_589_nm_per_μm": 0, "efficiency_of_an_ideal_solar_cell_0.5_μm_thick_by_direct_absorption_percent": 0.0}, "ground_state": {"method": "r²SCAN+rVV10", "program": "dft", "energy_above_hull_meV_per_atom": 72, "magnetic_order": "none"}, "notes_on_the_results": {"notes": ["Every transition is moved up by 1.32 eV, which makes the least direct gap 7.18 eV, as in HSE06. That is also its band gap.", "The transition across r²SCAN+rVV10's least direct gap, at Γ, is weak: its Kane energy 2|p|²/m is 0.03 eV, as a mean over polarisations. The first transition at that point whose mean Kane energy is 1 eV or more lies 1.06 eV higher.", "Direct absorption that is under 1 per μm, but can still matter in a thick piece, begins at the least direct gap of 7.18 eV.", "Some polarisation reaches 1 per μm at 7.44 eV, but from 7.86 to 8.22 eV none does, and only at 8.41 eV do they all. The first polarisation lies at 28° from c and the last along b, 90° apart. In between, the strongest absorption falls back to 0.00 per μm, at 8.00 eV.", "Up to 14 eV, the mean ε₂, smoothed by 0.1 eV, has a peak of 1.4 at 9.1 eV.", "A weaker band lies below the main absorption, and the onset at 1 per μm may be either's."]}, "run_times": {"this_property": ["HSE06 single point with band energies (41 atoms, 16 k-points, bands at 4 k-points): 14 s on 16 vCPUs (AMD EPYC).", "r²SCAN+rVV10 single point with independent-particle optics (41 atoms, 48 k-points, 161 bands, k·p interpolation between the k-points): 22 s on 16 vCPUs (Intel Xeon).", "r²SCAN+rVV10 single point with independent-particle optics (41 atoms, 48 k-points, 1 k-point for the optics, 68 empty bands): 17 s on 16 vCPUs (AMD EPYC).", "Together these used 14 vCPU-minutes."]}}